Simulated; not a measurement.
{"formula": "Tb3CuSiSe7", "space_group": "P6_3", "property": "point defect", "of": {"defect": "Se vacancy", "site": ["Se", "6c", 0.1017, 0.5794, 0.7425]}, "method": {"name": "HSE06 supercell at one k-point, with the atoms held where r²SCAN left them after a search in PBEsol, and corrected for its size", "program": "VASP 6.6.1, with our DFT code for the band gap and the permittivities, and pydefect 0.10.1 for the correction", "known_error": "Seven anion vacancies' levels were 0.5 eV from measured ones on average."}, "notes": ["Only the nearest neighbours are listed, so longer bonds may be left out.", "The remaining notes are on the crystal's structure and ground state.", "Tb is calculated as trivalent, with its 4f electrons held in the core, so their moment and levels are left out. Its PAW file is pslibrary's, regenerated with an added f projector that was set by agreement with VASP.", "r²SCAN puts Cu's and Ag's filled d levels too high, so such a compound's gap is typically 0.6 to 1.1 eV too narrow, and can close."], "caution": "Some of these results are doubtful; see the notes after them.", "structure": {"cell": {"a": 10.329, "c": 6.017}, "sites": [["Tb", "6c", 0.1328, 0.3562, 0], ["Cu", "2a", 0, 0, 0.452], ["Si", "2b", "1/3", "2/3", 0.5903], ["Se", "2b", "1/3", "2/3", 0.2162], ["Se", "6c", 0.0985, 0.2595, 0.468], ["Se", "6c", 0.1017, 0.5794, 0.7425]], "relaxed_in": "r²SCAN", "starting_structure": "a calculated one from the Materials Project"}, "values": {"host_band_gap_eV": 2.35, "stable_charges": [2, 0], "further_charges_may_be_stable": true, "transition_levels": [{"charges": "+2/0", "above_valence_band_eV": 0.97, "below_conduction_band_eV": 1.38}]}, "ground_state": {"method": "r²SCAN", "program": "our DFT code", "energy_above_hull_meV_per_atom": 0, "magnetic_order_without_4f_moments": "none"}, "notes_on_the_results": {"notes": ["Charges from +2 to 0 were calculated, in a supercell of 48 atoms whose images lie 10.3 Å apart. There, at one mean-value k-point, away from Γ, VASP relaxed eight defect structures with PBEsol, and then, with r²SCAN, the best at each charge that the defect held. A relaxation stops, often at its first step in the second functional, once it is predicted to gain under 4 meV more in the first or 8 meV in the second, and that gain is counted. One that runs out of steps may have up to 50 meV left. The size correction (after Kumagai and Oba) uses a static permittivity of 15.8 to 17.4 by axis. Of three sites it is on the one that is lowest at a charge of +2, by 0.69 and 0.71 eV in PBEsol. Its other charges were started only there, and on another site its levels may differ.", "VASP then ran HSE06 on three of the defect's structures and on the perfect cell, with the atoms held. Those are the states that were stable in r²SCAN or might become so, and the hybrid hasn't tested any other charge. The valence-band top is the perfect cell's highest level, moved by r²SCAN's step from its k-point to the true top, and the gap of 2.4 eV is HSE06's by our DFT code. The 4f electrons of Tb are held in the core, so any band edge, level or trapping that they would bring is left out.", "As the Fermi level rises through the gap, the defect's charge goes from +2 to 0. (+2/0) lies 0.97 eV above the valence-band top and 1.38 eV below the conduction-band bottom. It takes more than one electron at once (negative U), and there the charge +1 lies 0.33 eV higher. No negative state was found to be stable in the gap.", "Counting from the valence-band top, the study from r²SCAN's energies, in the same gap, has (+2/0) at 0.89 eV.", "At a charge of +2, one Si atom nearby moves 1.2 Å away from the site, and then has 4 Se at 2.23 to 2.41 Å. At a charge of 0, its nearest Si (at first 2.28 Å away) moves about 0.35 Å inwards.", "No run was made at a negative charge, since the search stops where PBEsol shows no level of the defect's own for more electrons, so such a state isn't ruled out."]}, "run_times": {"this_property": ["Our DFT code, r²SCAN single point (24 atoms, 36 k-points): 37 s on 4 vCPUs (Intel Xeon).", "Our DFT code, HSE06 single point with band energies (24 atoms, 36 k-points, bands at 2 k-points): 7.5 min on 32 vCPUs (Intel Xeon).", "Our DFT code, r²SCAN single point with band energies (24 atoms, 45 k-points, bands at 4 k-points): 41 s on 4 vCPUs (Intel Xeon).", "Our DFT code, r²SCAN DFPT Γ-point phonons, permittivity and Born charges with their ground state (24 atoms, 45 k-points, 288-point k-mesh for the field's response in a reduced basis): 69 min on 16 vCPUs (AMD EPYC).", "pydefect, finite-size charge corrections, 10 runs: 2 to 3 s each on 4 vCPUs (AMD EPYC), summing to 27 s.", "Its runs, timed or not, include those on the perfect crystal, and the semilocal search for the defect's structures."]}}